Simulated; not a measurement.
{"material": "amorphous Si₇₆Ga₂₄ oxide", "family": "optical oxide films and glasses", "design": {"base": "Si", "second": "Ga", "second_percent": 24, "third": null, "third_percent": 0, "fourth": null, "fourth_percent": 0}, "nominal_atomic_percent": {"Ga": 8.33, "O": 65.28, "Si": 26.39}, "method": "The learned potential PET-MAD-S 1.6 cooled 6 melts of about 98 atoms (starting temperature 4100 to 4500 K) at 90 to 98 K/ps, with its pressure corrected to DFT's, to 45% of their starting temperature, and then to 300 K in a few ps. r²SCAN+rVV10 then relaxed each glass's atoms and volume at 0 K. Springs kept the hot anions from pairing. So fast a quench leaves more disorder than a real glass has, and the composition may really crystallise or unmix. VASP then calculated the cells in r²SCAN+rVV10 at one k-point, without spin. A cell counts as relaxed if no force is over 0.15 eV/Å. A learned potential proposes how the ions follow a strain or a field, and directions in which it slides are pinned. That can leave one cell's modulus a fifth too high. The moduli are Voigt's averages, an upper bound. Neighbours are counted within 1.32 times the cation's usual distance to its three nearest anions, and their means are over the cations. The mean bond length averages each kind of bond's median. The formation energy is from the elements' crystals and molecules, whose runs had their own cutoff and k-meshes, with no correction. The electrons' responses are plain r²SCAN's. The spectrum is of independent electrons on a finer mesh, with the empty bands raised by HSE06's shift. Tauc's line is fitted where α is 30,000 to 100,000 per cm, and no gap is given where it ends well below the cells' lowest transitions. The index is at 633 nm, from ε∞ in a finite field, with that spectrum's dispersion.", "check_against_measurements": {"summary": "Against measurements on dense films and bulk glasses of oxides and oxynitrides, this method's mean error, and its root-mean-square error in a change, were: density 1% low and 5% (45 cases); Young's modulus 18% low and 21% (29 cases); index 1% high and 3% (34 cases); dielectric constant κ 3% low and 37% (76 cases); Tauc gap 13% low and 23% (31 cases, and 1 with no value). Over amorphous materials of all sorts, they were 1% high and 2% for 50 bond lengths, and 1% high and 13% for 53 coordination numbers. No formation energy or thermal conductivity was compared.", "properties": {"density": {"bar": "met", "least_change_taken_as_resolved": "12%"}, "Young's modulus": {"bar": "missed, with an error in a change of 21% (23% among films), against a bar of 11% and 64% for predicting no change", "least_change_taken_as_resolved": "26%"}, "refractive index": {"bar": "missed, with an error in a change of 4.1% among films, against a bar of 3.5% and 19% for predicting no change", "least_change_taken_as_resolved": "7%"}, "dielectric constant κ": {"bar": "missed, with an error in a change of 37% (45% among films), against a bar of 15% and 90% for predicting no change", "least_change_taken_as_resolved": "57%"}, "Tauc gap": {"bar": "missed, with an error in a change of 23%, against a bar of 9% and 39% for predicting no change", "least_change_taken_as_resolved": "26%"}, "mean bond length": {"bar": "missed, with an error in a change of 2.7% among films, against a bar of 2% and 22% for predicting no change", "least_change_taken_as_resolved": "4%"}, "mean coordination number": {"bar": "missed, with an error in a change of 13% (15% among films), against a bar of 10% and 69% for predicting no change", "least_change_taken_as_resolved": "17%"}}}, "density_g_per_cm3": {"mean": 2.727, "standard_error": 0.047, "cells": 6}, "youngs_modulus_gpa": {"mean": 65.014, "standard_error": 2.818, "cells": 6}, "refractive_index": {"mean": 1.529, "standard_error": 0.015, "cells": 4}, "static_dielectric_constant": {"mean": 4.908, "standard_error": 0.178, "cells": 4}, "tauc_gap_ev": {"mean": 5.316, "standard_error": 0.203, "cells": 4}, "mean_coordination": {"mean": 3.995, "standard_error": 0.009, "cells": 6}, "mean_bond_length_angstrom": {"mean": 1.665, "standard_error": 0.002, "cells": 6}, "formation_energy_ev_per_atom": {"mean": -2.739, "standard_error": 0.008, "cells": 6}, "reuss_lower_bound_on_youngs_modulus_gpa": 56.693, "neighbours": {"Ga": {"O": {"number": 3.938, "median_distance_angstrom": 1.813}}, "O": {"Ga": {"number": 0.492, "median_distance_angstrom": 1.813}, "Si": {"number": 1.63, "median_distance_angstrom": 1.621}}, "Si": {"O": {"number": 4.013, "median_distance_angstrom": 1.621}}}, "spectrum": {"note": "Near and below the gap it includes the defect states that so fast a quench leaves.", "photon_energy_ev": [4.3, 4.8, 5.3, 5.8, 6.3, 6.8, 7.3, 7.8, 8.3], "epsilon_2": [0.0, 0.002, 0.007, 0.043, 0.099, 0.248, 0.366, 0.48, 0.541]}, "notes_on_the_results": {"remarks": ["HSE06's highest filled and lowest empty levels at Γ, which may be a defect's, lie 4.88, 4.89, 4.96, 4.75 eV apart in the cells. It puts the six levels on each side of the gap 1.27 eV further apart, on average, than r²SCAN does.", "Tauc's line is fitted to the cells' mean r²SCAN spectrum of independent electrons, raised by that much, where α is 30,000 to 100,000 cm⁻¹. α first reaches 10,000 cm⁻¹ at 5.90 eV and 100,000 cm⁻¹ at 7.65 eV.", "The cells' own indices are 1.519, 1.570, 1.522, 1.503, and those cells' mean density is 2.719 g/cm³."]}, "run_times": ["melt and quench on the learned potential PET-MAD-S 1.6 (with VASP's single points, to correct its pressure), 6 runs (98 atoms): 6,916 to 8,238 s each on 4 vCPUs (AMD EPYC).", "r²SCAN+rVV10 relaxation in VASP, 6 runs (98 atoms): 669 to 1,645 s each on 16 vCPUs (AMD EPYC, Intel Xeon).", "r²SCAN response to a field in VASP, 4 runs (98 atoms): 1,512 to 1,990 s each on 16 vCPUs (AMD EPYC, Intel Xeon).", "r²SCAN+rVV10 force constants in VASP, 4 runs (98 atoms): 1,116 to 1,281 s each on 16 vCPUs (AMD EPYC).", "r²SCAN+rVV10 elastic constants in VASP, 6 runs (98 atoms): 1,374 to 2,326 s each on 16 vCPUs (AMD EPYC, Intel Xeon).", "HSE06 levels in VASP, 4 runs (98 atoms): 197 to 284 s each on 16 vCPUs (AMD EPYC, Intel Xeon).", "r²SCAN optical spectrum in VASP, 4 runs (98 atoms): 383 to 960 s each on 16 vCPUs (AMD EPYC, Intel Xeon)."]}